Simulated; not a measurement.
{"formula": "CuInZrSe3", "space_group": "P2_1/m", "property": "refractive index and optical absorption", "method": {"name": "r²SCAN by independent particles, moved to HSE06's gap, without excitons, local fields, phonons or spin–orbit coupling", "program": "dft", "known_error": "In our tests on 54 crystals with direct gaps over 1.2 eV, it missed the refractive index measured below the gap by 3% on average, while Abbe numbers were about a quarter too high, and absorption near the edge was often only half the measured."}, "notes": ["The onsets share the error of HSE06's gap. In our tests on nine compounds of Cu with an early transition metal, HSE06 was usually too wide, by 0.3 eV on average, and in two such oxides of Ag it was within 0.25.", "Coordinates of k are in the reciprocal axes of the conventional cell.", "The remaining notes are on the crystal's structure and ground state.", "r²SCAN puts Cu's and Ag's filled d levels too high, so such a compound's gap is typically 0.6 to 1.1 eV too narrow, and can close."], "caution": "Some of these results are doubtful; see the notes after them.", "values": {"refractive_index_at_long_wavelengths": 3.24, "electronic_permittivity": 10.5, "refractive_index_at_589_nm": 3.86, "refractive_index_at_589_nm_by_polarisation": {"at 4° from a": 3.58, "along b": 3.91, "nearly perpendicular to the ab plane": 4.07}, "birefringence_at_long_wavelengths": 0.168, "birefringence_at_589_nm": 0.492, "abbe_number": null, "onset_of_direct_absorption_at_1_per_μm_eV": 1.24, "onset_above_band_gap_eV": 0.43, "onset_of_direct_absorption_at_10_per_μm_eV": 2.29, "direct_absorption_at_589_nm_per_μm": 6.5, "efficiency_of_an_ideal_solar_cell_0.5_μm_thick_by_direct_absorption_percent": 18.4}, "structure": {"cell": {"a": 8.103, "b": 3.856, "c": 10.15, "beta": 111.98}, "sites": [["Cu", "2e", 0.0787, 0.25, 0.1014], ["In", "2e", 0.2747, 0.25, 0.8015], ["Zr", "2e", 0.6976, 0.25, 0.6673], ["Se", "2e", 0.0744, 0.25, 0.3389], ["Se", "2e", 0.5577, 0.25, 0.3715], ["Se", "2e", 0.7569, 0.25, 0.9402]], "relaxed_in": "r²SCAN", "starting_structure": "a calculated one from the Open Quantum Materials Database"}, "ground_state": {"method": "r²SCAN", "program": "dft", "energy_above_hull_meV_per_atom": 66, "magnetic_order": "none"}, "notes_on_the_results": {"notes": ["Every transition is moved up by 0.46 eV, which makes the least direct gap 1.06 eV, as in HSE06. The band gap in HSE06 is 0.81 eV, and without phonons nothing is absorbed between the two.", "The transition across r²SCAN's least direct gap, at a point near k = (0.11, 0, 0.11), is forbidden or nearly so: its Kane energy 2|p|²/m is under 0.01 eV. The first transition at that point whose mean Kane energy is 1 eV or more lies 1.53 eV higher.", "The polarisations' onsets lie close together: their spread, from where one reaches 1 per μm to where all do, is 0.03 eV.", "Up to 8 eV, the mean ε₂, smoothed by 0.1 eV, has peaks of 2.0 at 1.4 eV, 13 at 3.2 eV and 10 at 4.5 eV.", "Light of 589 nm lies above the direct gap, so the index there is the real part of a complex one, which we haven't tested and which can change fast with the wavelength. The mean index rises by 0.3114 from 656 to 486 nm, for an Abbe number of 9.2, which doesn't count, since the crystal absorbs at or near those wavelengths.", "Sunlight (AM1.5G) offers 53.7 mA/cm² above the band gap of 0.81 eV, of which a film 500 nm thick on a mirror, with no reflection at its front, absorbs 38.4 by direct transitions. With only the radiative loss of a perfect absorber with that gap, a film's efficiency would be 18.4%.", "Spin–orbit coupling, which is left out, narrows the band gap by 0.05 eV, and may move the onsets by as much."]}, "run_times": {"this_property": ["HSE06 single point with band energies (12 atoms, 70 k-points, bands at 8 k-points): 55 s on 16 vCPUs (AMD EPYC).", "HSE06 single point (12 atoms, 70 k-points): 48 s on 16 vCPUs (Intel Xeon).", "r²SCAN single point with independent-particle optics (12 atoms, 120 k-points, 60-point k-mesh for the optics, 157 bands, k·p interpolation between the k-points): 63 s on 4 vCPUs (AMD EPYC).", "r²SCAN single point with independent-particle optics (12 atoms, 120 k-points, 1 k-point for the optics, 29 empty bands): 33 s on 4 vCPUs (AMD EPYC).", "Together these used 34 vCPU-minutes."]}}